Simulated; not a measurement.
{"formula": "CaAuBi", "space_group": "F-43m", "property": "electron–phonon coupling and superconductivity", "method": {"name": "Harmonic phonons and their coupling to the electrons by linear response in PBEsol, with spin–orbit coupling, and then the isotropic Eliashberg equations, with an assumed μ* of 0.13, the conventional value (arXiv:cond-mat/9604124), which we take at the phonons' root mean square energy", "program": "dft", "known_error": "In our tests on 11 heavy superconductors it gave 0.4 to 3.4 times the measured transition temperatures, and typically 0.8 times."}, "notes": ["The mesh of phonons stands for a supercell 15 Å wide. The electrons' smearing of 0.4 eV, with which the phonons were calculated, can hide a weak charge-density wave. For the sums over the Fermi surface, the phonons and their coupling were interpolated onto a much denser mesh.", "A transition temperature of zero means that none was found down to 0.1 K.", "It's in PBEsol since the DFT code's linear response in r²SCAN doesn't take spin–orbit coupling."], "caution": "Some of these results are doubtful; see the notes after them.", "structure": {"cell": {"a": 6.866}, "sites": [["Ca", "4a", 0, 0, 0], ["Au", "4c", 0.25, 0.25, 0.25], ["Bi", "4b", 0.5, 0.5, 0.5]], "relaxed_in": "r²SCAN+rVV10", "starting_structure": "a measured one from the Crystallography Open Database"}, "values": {"electron_phonon_coupling_lambda": 0.08, "lambda_by_the_element_that_moves": {"Ca": 0.01, "Au": 0.03, "Bi": 0.03}, "three_lowest_branches_share_of_lambda_percent": 40, "most_strongly_coupled_share_of_the_zone_that_gives_half_of_lambda_percent": 15, "superconducting_temperature_K": 0.0, "superconducting_temperature_at_other_mu_star_K": {"0.10": 0, "0.16": 0}, "superconducting_temperature_anisotropic_K": 0.0, "sommerfeld_coefficient_with_phonon_enhancement_mJ_per_K2_per_mol_of_formula_units": 0.74, "states_of_both_spins_at_fermi_level_per_eV_per_atom": 0.1, "plasma_energy_eV": 1.9, "root_mean_square_fermi_speed_1e6_m_per_s": 0.62, "coupling_weighted_logarithmic_mean_phonon_energy_meV": 9.3, "coupling_weighted_root_mean_square_phonon_energy_meV": 12, "lambda_times_mean_square_phonon_energy_meV2": 12, "phonon_energy_below_which_half_of_lambda_lies_meV": 11, "highest_phonon_energy_meV": 24}, "ground_state": {"method": "r²SCAN+rVV10", "program": "dft", "energy_above_hull_meV_per_atom": 0, "magnetic_order": "none"}, "notes_on_the_results": {"notes": ["The values aren't for the structure given, but for the one to which it relaxes again in PBEsol without dispersion forces or spin–orbit coupling, where its volume is 0.9% smaller.", "With an eighth of the points on the mesh for the Fermi surface, λ comes out 17% lower. That is usually mostly the coarser mesh's own error, and no error bar. The full mesh's density of states is within 3% of the converged one. The phonons' own mesh wasn't refined. The phonons were calculated directly at none of the wavevectors that would double the primitive cell, so an instability there could be missed.", "The remaining notes are on the crystal's structure and ground state.", "Learned potentials relaxed some other structures of this formula and put them higher, and DFT didn't calculate them, so one may still be lower."]}, "run_times": {"this_property": ["PBEsol single point (3 atoms, 5×5×5 k-mesh): 5 s on 4 vCPUs (AMD EPYC).", "PBEsol relaxation, 2 runs (3 atoms, 4 steps): 7 s (8×8×8 k-mesh) and 12 s (14×14×14 k-mesh) on 4 vCPUs (AMD EPYC).", "PBEsol+SOC DFPT electron–phonon coupling with its ground state, Boltzmann resistivity and Eliashberg equations (3 atoms, 9×9×9 k-mesh, 3×3×3 q-mesh, 24×24×24 fine k- and q-mesh): 12 min on 60 vCPUs (Intel Xeon).", "Together these used 12 vCPU-hours."]}}